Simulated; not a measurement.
{"formula": "CoPd3As2", "space_group": "Ibam", "property": "magnetic ground state among collinear orders", "method": {"name": "r²SCAN", "program": "dft", "known_error": "On metals of V to Ni other than oxides and halides in our tests, it told rightly whether a magnet has a net moment or is an antiferromagnet in 82 of 96, made strong magnets' net moments 14% too large on average, and gave moments to 13 of 22 that have no magnetic order. Its competing phases and elements may have used any of our builds. Put on one zero, their energies agreed within 0.13 meV per atom in nine of ten, but about one magnetic run in fifty ended in another state."}, "notes": ["The moments are spins alone, and a site's is that within a sphere whose radius is about 0.4 of its atom's shortest bond.", "r²SCAN puts the magnetic metals Cr, Fe and Co too low in energy beside many of their compounds, so one that has been made can seem unstable, most of all where that element is among its competing phases.", "Plain r²SCAN's moments in the antiferromagnetic metals that we tested were about right where the measured ones are large, but 1 to 2 μB too high where those are about 2 μB or less. Plain r²SCAN also gives moments, small or large, to many metals that have no magnetic order."], "caution": "Some of these results are doubtful; see the notes after them.", "structure": {"cell": {"a": 5.595, "b": 12.042, "c": 5.361}, "sites": [["Co", "4a", 0, 0, 0.25], ["Pd", "4b", 0.5, 0, 0.25], ["Pd", "8j", 0.2313, 0.1807, 0], ["As", "8j", 0.2156, 0.8799, 0]], "relaxed_in": "r²SCAN", "starting_structure": "a calculated one from the Alexandria database"}, "values": {"magnetic_order": "antiferromagnetic", "kind_of_order_is_decided_in_this_method": false, "net_moment_μB_per_formula_unit": 0.0, "site_moments_μB": {"Co": [0.33, -0.33]}, "list_of_orders": [{"order": "the ground state's order (spins opposed in none of the Co–Co pairs at 2.68 Å, none at 5.59 Å and all at 6.64 Å)", "energy_meV_per_magnetic_atom": -1.1}, {"order": "parallel spins (0.1 μB on Co)", "energy_meV_per_magnetic_atom": 0}, {"order": "spins opposed in all of the Co–Co pairs at 2.68 Å, none at 5.59 Å and all at 6.64 Å", "energy_meV_per_magnetic_atom": 1.6}, {"order": "spins opposed in none of the Co–Co pairs at 2.68 Å, all at 5.59 Å and half at 6.64 Å (0.2 μB on Co)", "energy_meV_per_magnetic_atom": 1.7}]}, "ground_state": {"method": "r²SCAN", "program": "dft", "energy_above_hull_meV_per_atom": 39}, "notes_on_the_results": {"notes": ["By their coarse meshes of k-points, the list's energies can be several meV off.", "The magnetic order is undecided, since the lowest states are too close to rank with confidence. The values are for one of them. Spins are parallel out to 6.20 Å, and opposed in all of the Co–Co pairs at 6.64 Å and in all at 7.16 Å. The spins form alternating (010) layers, 6.0 Å apart. DFT often gives a metal weak moments that the real one lacks, so this one's may not be real.", "This is the lowest state found from nine collinear starts. The list's distances and energies, per Co, are from rougher runs with fewer k-points, on the structure relaxed from parallel spins. With the full k-points, and relaxed only where that promised a gain, this state lies 1.0 meV per Co below parallel spins. Relaxing this order promised next to no gain, so its structure is the one to which the parallel start relaxed. The list leaves out the state without moments, which lies at +2.4."]}}